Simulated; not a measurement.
{"formula": "NdMg2Pd9", "space_group": "P4/mmm", "property": "vacancy", "of": {"defect": "Nd vacancy", "charge": 0}, "method": {"name": "r²SCAN supercell, relaxed in a fixed cell", "program": "our DFT code", "known_error": "In 25 pure metals the vacancy's energy was 0.3 eV from the measured one on average and up to 1.1 eV off; no alloy or metallic compound was checked, and of magnetic compounds only two oxides, whose O vacancies were 0.3 and 0.9 eV too high."}, "notes": ["It is in a supercell of 96 atoms that repeats every 11.5 Å.", "The 4f electrons of Nd are held in the core, so their moments are left out, and their number can't change beside a vacancy.", "In the compound the chemical potential of Nd is at most its element's, and wherever it is lower, the vacancy costs less by as much.", "The remaining notes are on the crystal's structure and ground state.", "Nd is calculated as trivalent, with its 4f electrons held in the core, so their moment and levels are left out. Its PAW file is pslibrary's, regenerated with an added f projector that was set by agreement with VASP."], "values": {"formation_energy_with_its_atom_put_in_its_element_eV": 4.63, "the_same_with_no_atom_moved_eV": 4.98, "element_as": "double hcp Nd (space group P6_3/mmc)", "change_of_net_moment_without_4f_moments_muB": 0.0}, "structure": {"cell": {"a": 4.073, "c": 11.723}, "sites": [["Nd", "1a", 0, 0, 0], ["Mg", "2g", 0, 0, 0.3421], ["Pd", "1c", 0.5, 0.5, 0], ["Pd", "2e", 0, 0.5, 0.5], ["Pd", "2h", 0.5, 0.5, 0.3411], ["Pd", "4i", 0, 0.5, 0.1825]], "relaxed_in": "r²SCAN", "starting_structure": "a calculated one from the Alexandria database"}, "ground_state": {"method": "r²SCAN", "program": "our DFT code", "energy_above_hull_meV_per_atom": 25, "magnetic_order_without_4f_moments": "none"}, "repeats": [{"of": "a vacancy", "report": ["Vacancy of Nd, by VASP in r²SCAN, with the atoms where our DFT code left them: 4.64 eV, against double hcp Nd (space group P6_3/mmc). VASP was run without spin, since the first relaxation ended with no moment, so it doesn't check the moment.", "It ran on the relaxation's k-points, where it gave 4.63 eV, and takes the first calculation's correction for finer ones. Its own bands weren't checked for crowding by electrons or holes.", "The repeat keeps the first calculation's atoms and supercell, so it doesn't show whether a lower form was missed, or test the supercell's size.", "The f projector that our DFT code uses for Nd was set by agreement with VASP, so the two codes aren't wholly independent here."]}], "notes_on_the_results": {"notes": ["Relaxing moves the nearest atoms: 12 Pd by 0.11 Å inwards on average.", "A learned potential (PET-OMat) gave DFT its first guess, and found no other low minimum by pushing the atoms around this vacancy."]}, "run_times": {"this_property": ["The learned potential PET-OMat, relaxations of a supercell with a vacancy (95 atoms, 1 defect position): 57 s on 16 vCPUs (AMD EPYC).", "Our DFT code, r²SCAN relaxation in a fixed cell, 2 runs (3×3×3 k-mesh): 34 s (96 atoms, 4 steps) and 39 s (95 atoms, 3 steps) on 16 vCPUs (AMD EPYC).", "Our DFT code, r²SCAN single point, 5 runs: from 11 s (12 atoms, 1,000 k-points) to 1.9 min (95 atoms, 5×5×5 k-mesh) on 16 vCPUs (AMD EPYC), summing to 4.6 min.", "Our DFT code, r²SCAN single point (12 atoms, 216 k-points): 12 s on 4 vCPUs (Intel Xeon).", "Together these used 1.8 vCPU-hours.", "Its runs, timed or not, include those on the perfect crystal, but not any shared ones behind its element's energy."]}}